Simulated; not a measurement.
{"formula": "Tl2Ac2PaS6", "space_group": "C2/m", "property": "refractive index and optical absorption", "method": {"name": "r²SCAN+rVV10 by independent particles, moved to HSE06's gap, without excitons, local fields, phonons or spin–orbit coupling", "program": "dft", "known_error": "We have no test on magnets, and in our tests on 54 other crystals with direct gaps over 1.2 eV, it missed the refractive index measured below the gap by 3% on average."}, "notes": ["Spin–orbit coupling, which is left out, splits a partly filled f shell, and may change the gap and this spectrum markedly.", "The onsets share the error of HSE06's gap. We have no test on such magnets, and in our tests on four magnetic dioxides of actinides HSE06 missed the measured gap by 0.3 eV on average.", "Coordinates of k are in the reciprocal axes of the conventional cell.", "The remaining notes are on the crystal's structure and ground state.", "Few compounds of Pa have been made, so a missing competing phase is likelier than usual.", "A partly filled 5f shell has several states in r²SCAN, and a calculation can end in one that is up to 0.1 eV per atom above the lowest, with another gap and another ranking of the magnetic orders.", "r²SCAN puts the filled 5f levels of protactinium too high and the empty ones too low, so the real gap may be much wider than r²SCAN's.", "With spin–orbit coupling a gap in r²SCAN+rVV10 is usually too narrow, so it needn't be nearer the real one than the gap without.", "r²SCAN+rVV10 can choose the wrong magnetic order, or give one to a crystal that really has none."], "caution": "Some of these results are doubtful; see the notes after them.", "values": {"refractive_index_at_long_wavelengths": 2.26, "electronic_permittivity": 5.1, "refractive_index_at_589_nm": 2.4, "refractive_index_at_589_nm_by_polarisation": {"nearly perpendicular to the ab plane": 2.31, "at 7° from a": 2.44, "along b": 2.45}, "birefringence_at_long_wavelengths": 0.086, "birefringence_at_589_nm": 0.146, "abbe_number": null, "onset_of_direct_absorption_at_1_per_μm_eV": 2.32, "onset_above_band_gap_eV": 0.06, "onset_of_direct_absorption_at_10_per_μm_eV": 4.77, "direct_absorption_at_589_nm_per_μm": 0, "efficiency_of_an_ideal_solar_cell_0.5_μm_thick_by_direct_absorption_percent": 13.5}, "structure": {"cell": {"a": 7.514, "b": 12.873, "c": 7.669, "beta": 108.98}, "sites": [["Tl", "4g", 0, 0.1677, 0], ["Ac", "4h", 0, 0.3347, 0.5], ["Pa", "2c", 0, 0, 0.5], ["S", "4i", 0.2338, 0, 0.2891], ["S", "8j", 0.2221, 0.1564, 0.7038]], "relaxed_in": "r²SCAN+rVV10", "starting_structure": "a calculated one from the Alexandria database"}, "ground_state": {"method": "r²SCAN+rVV10", "program": "dft", "energy_above_hull_meV_per_atom": 120, "magnetic_order": "ferromagnetic", "kind_of_order_is_decided_in_this_method": false}, "notes_on_the_results": {"notes": ["Every transition is moved up by 1.49 eV, which makes the least direct gap 2.30 eV, as in HSE06. The band gap in HSE06 is 2.26 eV, and without a phonon or the flip of a spin nothing is absorbed between the two.", "The transition across r²SCAN+rVV10's least direct gap, at the zone-boundary point k = (0, 1, 0.5), is forbidden or nearly so: its Kane energy 2|p|²/m is under 0.01 eV. The first transition at that point whose mean Kane energy is 1 eV or more lies 2.72 eV higher.", "The polarisations' onsets lie close together: their spread, from where one reaches 1 per μm to where all do, is 0.02 eV.", "Up to 9 eV, the mean ε₂, smoothed by 0.1 eV, has peaks of 0.95 at 2.5 eV and 10 at 6.4 eV.", "The mean index doesn't rise from 656 nm to 486, where it is 2.36 and 2.25, so it has no Abbe number.", "Sunlight (AM1.5G) offers 9.6 mA/cm² above the band gap of 2.26 eV, of which a film 500 nm thick on a mirror, with no reflection at its front, absorbs 7.5. With only the radiative loss of a perfect absorber with that gap, a film's efficiency would be 13.5%. That is as uncertain as the absorption near the edge.", "The shift exceeds the gap that it corrects, so the strength of the absorption near the edge is uncertain. Where that absorption is strong, the index is uncertain too, even at long wavelengths. In a magnet one shift for all transitions is crude, and those within an ion's own shell, which colour many such crystals, are missing. With Tl and Pa, spin–orbit coupling could lower the edge by anything from almost nothing to about 1.2 eV, and no value from this spectrum is corrected for that. If p, d or f levels of Tl and Pa form a band edge, spin–orbit coupling mixes them, which can brighten a weak or forbidden transition, though not one that parity forbids. r²SCAN+rVV10 misplaces the f levels of Pa, so the transitions from or to them are unreliable.", "The remaining notes are on the crystal's structure and ground state.", "The ground state's moments on protactinium are the spins alone, without the orbital moments that spin–orbit coupling brings. The real moments on protactinium, and their order, may be quite different, or they may vanish.", "The magnetic order is undecided, since the lowest states are too close to rank with confidence."]}, "run_times": {"this_property": ["HSE06 single point with band energies, 2 runs (11 atoms, 3×3×3 k-mesh, bands at 7 k-points, spin-polarised): 5.9 to 8.2 min each on 32 vCPUs (Intel Xeon).", "PBEsol+U single point, 2 runs (11 atoms, 8 k-points, spin-polarised): 25 to 38 s each on 4 vCPUs (Intel Xeon).", "PBEsol+U search for the lowest filling of the orbitals (11 atoms, 8 k-points, spin-polarised, light settings): 23 s on 4 vCPUs (Intel Xeon).", "r²SCAN+rVV10 single point with independent-particle optics, 2 runs (11 atoms, 120 k-points, spin-polarised): 2.4 min (1 k-point for the optics, 55 empty bands) and 12 min (97 empty bands, k·p interpolation between the k-points) on 16 vCPUs (Intel Xeon).", "Together these used 12 vCPU-hours."]}}